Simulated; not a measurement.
{"title": "H₂O breaking the Ge–Ge back bond of (*Ge)₂GeBr₂, on Ge(100)-(2×1), with one Br on each dimer atom (after 1 Br₂)", "sort": "cleavage of a back bond", "process": "chemical etching, by neutral molecules or atoms in a vacuum, with no ions, light or solvent", "equation": "(*Ge)₂GeBr₂ + H₂O(g) → (*Ge)GeBr₂(OH) + *GeH", "notation": "A star marks an atom that is bound to the rest of the solid, a dot a dangling bond, and (g) one molecule or atom in the gas.", "surface": "Ge(100)-(2×1), with one Br on each dimer atom. It was made from the H-ended face, with Br in place of each H. The surface had already been through (*Ge)₂(*GeBr)GeBr + Br₂(g) → (*Ge)₂GeBr₂ + *GeBr₂. Each earlier step gave the lowest such product that a search found, whatever its barrier. Br81 also leans on Ge52, at 2.7 Å, which the site's formula leaves out.", "molecules": ["H₂O, water"], "series": [{"series": "A molecule breaks one of a surface atom's bonds (the proton's relay: none; the surface: Ge(100)-(2×1), with one Br on each dimer atom; the site: 1; the bond: to *Ge (a back bond); the atom's end groups: Br₂; the atom's bonds to the solid: 2; the earlier steps: 1 × Br₂)", "what_changes": "the etchant", "here": "H₂O"}, {"series": "A molecule breaks one of a surface atom's bonds (the etchant: H₂O; the proton's relay: none; the atom's end groups: Br₂; the atom's bonds to the solid: 2; the earlier steps: 1 × Br₂; the kind of bond: one to the solid)", "what_changes": "the surface and its site", "here": "Ge(100)-(2×1), with one Br on each dimer atom; site 1; (*Ge)₂GeBr₂; bond to *Ge (a back bond)"}, {"series": "A molecule breaks one of a surface atom's bonds (the etchant: H₂O; the proton's relay: none; the surface: Ge(100)-(2×1), with one Br on each dimer atom; the site: 1; the atom's end groups at first: Br; the kind of bond: one to the solid; the earlier steps' gas: Br₂)", "what_changes": "the number of earlier steps on that atom", "here": "1, (*Ge)₂GeBr₂, bond to *Ge (a back bond)"}, {"series": "A molecule breaks one of a surface atom's bonds (the etchant: H₂O; the proton's relay: none; the surface: Ge(100)-(2×1), with one X on each dimer atom; the site: 1; the bond: to *Ge (a back bond); the atom's end groups: X₂; the atom's bonds to the solid: 2; the earlier steps: 1 × X₂)", "what_changes": "the halogen X", "here": "Br"}], "method": {"slab": "The slab was cut from the bulk crystal, with 7 atomic layers and an H-capped back. The lowest 2 layers and their H are held. For this record DFT relaxed all but the 32 held atoms of the slab's 82 (Ge₅₆H₁₆Br₁₀), in a periodic cell of 11.31 by 11.31 Å at 90° (1.28 nm²) that is 27.5 Å high. The cell's sides and the held atoms' places were set beforehand, with our DFT code, another plane-wave PAW code.", "dft": "Plane-wave PAW DFT in VASP 6.6.1, with a cutoff of 500 eV, a 2×2 mesh of k-points shifted from Γ by 0.5 and 0.5 of a step, Gaussian smearing of 0.01 eV and a dipole correction. Each gas is one molecule in a box, at the same cutoff. The PAW datasets are VASP's Br_GW, Ge_GW, Ge_d, H_GW and O_GW_new, whose projectors are applied in real space on slabs. Of an element's two, the one with the d shell as valence is for its atoms in the bonds that the search named, those that leave, those bound to N, O or F before the step, and a gas's. Structures were converged on r²SCAN+rVV10's own forces, to 0.045 eV/Å unless a doubt says otherwise, by our optimiser, in which a learned potential only chooses the next point. A few later relaxations took BFGS steps instead. Each energy is then a single point from a fresh start, with its total moment held at a whole number. Where a closed shell on a slab had orbitals that polarise easily, or a narrow gap, a start with opposed moments was tried too, and a triplet if that won, if the gap was narrow or, in r²SCAN+rVV10, if one atom had filled and empty levels close together. A molecule with a small gap was tried at other total moments. Other methods began from r²SCAN+rVV10's moments, and on a slab kept an open shell's total. The lowest state is given, and that search can miss a lower one. The values in HSE06-D3(BJ), rev-vdW-DF2 and RPBE are such single points on r²SCAN+rVV10's structures, and not those methods' own minima or saddles. RPBE has no dispersion term, so can put a state that dispersion binds, as it does a large adsorbed molecule, far too high. Short launches in RPBE start each run, seed its spins, and print the charges of r²SCAN+rVV10's orbitals, which they then hold still. Their energies and forces, of which VASP can warn, aren't used. HSE06's exact exchange is on VASP's coarser grid (PRECFOCK = Fast), which by an estimate puts about 1% of such cases off by 0.02 to 0.05 eV, or over 10% of a small value.", "search": "Paths were searched with the potential PET-MAD (PET-MAD-S 1.6, learned from r²SCAN without spin), with D3(BJ) added. From 2 choices of reacting atoms it relaxed 144 poses with the bonds half made, tried to climb from 20 of them to saddles, and drove the bonds from 26 other starts, and found 3 paths, repeats included. 5 of the lowest paths were then tried in DFT. The record gives one that runs downhill from the gas if there is one, and otherwise the lowest, preferring those without side reactions. Each saddle has a negative curvature in DFT, and was followed down on both sides. A lower path, or another reaction altogether, may exist. Any barrier between the gas and the path's start wasn't searched for in DFT. Beside those counts, a second search from 40 new starts, with another learned potential, offered DFT two further paths. The path that is given came from it. The lowest product was also sought by a second search, from new starts.", "clusters": "A value “on a cluster” is the slab's in HSE06-D3(BJ), plus the named method's less HSE06-D3(BJ)'s on H18Br4Ge12O, which is cut from each structure around the reacting atoms, with H on its 16 cut bonds. A gas is its own cluster. Those runs are PySCF's, all-electron and scalar-relativistic (X2C), with density fitting and no counterpoise correction. The functionals are in x2c-TZVPPall with added diffuse functions, and the VV10 and rVV10 terms are evaluated on densities that were converged without them. Whatever the cluster leaves out, such as most of a molecule's binding by dispersion, stays the hybrid's. As a test of the cut, the change from r²SCAN+rVV10 to HSE06-D3(BJ) in the reaction energy differs by 0.01 eV between cluster and slab, or 3% of that value. In six steps of deposition, ωB97M-V's values on a cluster lay a mean 0.07 eV (6%) from its values on the whole slab in our DFT code, mostly binding more, and 0.19 eV (25%) for one adsorption.", "zero_point_terms": "They are harmonic, from the vibrations of 11 atoms at and around the reacting bonds, with all the others held. DFT's are from central differences of 0.03 Å, which soften the turning of an X–H, so that a free H₂'s or HF's reads up to about 200i cm⁻¹. "}, "known_errors": ["Where 17 saddles from the same search were set against experiments, mostly for small molecules on silicon and metals, r²SCAN+rVV10's energy from the gas was off by 0.38 eV on average (70% of their mean size), and too low in 16. Against seven measured activation energies of eliminations from silanes, halodisilanes and germanes in the gas, r²SCAN+rVV10 with zero-point terms was off by 0.18 eV on average (8%), and missed our mark on the changes between like reactions (0.28 eV off, or about 100% of their mean size). On those molecules ωB97M-V (7%) and CCSD(T) (5%) met our marks. The highest step of one atom's removal didn't predict the measured activation energies of eight whole etches of Si and SiO₂, and missed our mark. Three of those, all by halogens or their atoms, had a stage for which no path to a stable product was found, and the other five were off by 0.8 eV on average (about 80%). These checks, and any counts of repeated searches, are from calculations in our DFT code, another code. The quickest 26 of 28 steps that were searched afresh in both codes had the same sort of outcome, though in one a search found only a part of the path. Their r²SCAN+rVV10 barriers and other energies differed by a mean 0.018 eV (under 2%), and by at most 0.05 eV but for two reaction energies (0.13 and 0.28 eV), whose searches probably found different products. The other 2 weren't compared.", "In a random 44 steps with a whole barrier, a harder search from another seed moved that by a mean 0.04 eV (3%), and lowered no highest saddle by over 0.05 eV, but in two it found only a barrier 0.3 or 0.5 eV (5 or 48%) higher. Of eight with a partial or stray path, it lowered one by 1.05 eV (75% of those barriers' mean). Of 11 with no barrier, it gave a saddle in one. ", "Energies are electronic ones, extrapolated to no smearing, with no zero-point, thermal or entropy terms and no spin–orbit coupling. They hold for this slab and coverage, and the slab's size wasn't varied for this case.", "A surface that earlier steps prepared may not be in its lowest form. "], "doubts": ["Some of these results are doubtful; see the notes after them."], "reacting_bonds": {"mechanism_searched": "The reacting Ge atom gains OH, and the Ge atom from which it parts gains H.", "site_and_mechanism": "directly", "bonds_to_form": ["Ge49–O83", "Ge42–H84"], "bonds_to_break": ["O83–H84", "Ge49–Ge42"]}, "outcome": "Two saddles were found on the path.", "values": [{"quantity": "barrier, for a later part of the step", "definition": "The energy of saddle 2 less that of the adsorbed complex. It's the path's largest rise from a minimum to a later saddle. The path itself starts 0.05 eV above the latter, and no barrier between those two was calculated.", "eV": {"r²SCAN+rVV10": 0.56, "HSE06-D3(BJ)": 0.72, "rev-vdW-DF2": 0.68, "RPBE": 0.43, "ωB97M-V on a cluster": 0.6}, "agreement": "The slab's 3 methods with dispersion span 0.16 eV, or 29% of r²SCAN+rVV10's value.", "zero_point_term_to_add_eV": {"r²SCAN+rVV10": -0.14}}, {"quantity": "saddle's energy from the gas, for a later part of the step", "definition": "The energy of saddle 2 less that of the reactants apart. It's negative where the saddle lies below the gas's level.", "eV": {"r²SCAN+rVV10": 0.21, "HSE06-D3(BJ)": 0.46, "rev-vdW-DF2": 0.4, "RPBE": 0.82, "ωB97M-V on a cluster": 0.34}, "agreement": "The slab's 3 methods with dispersion agree on the sign, and span 0.25 eV, or 119% of r²SCAN+rVV10's value. RPBE, without dispersion, has the same sign as r²SCAN+rVV10.", "zero_point_term_to_add_eV": {"r²SCAN+rVV10": -0.07}}, {"quantity": "reverse barrier, for a part of the step", "definition": "The energy of saddle 2 less that of the path's end. It's the largest such rise on the way back from the path's end.", "eV": {"r²SCAN+rVV10": 0.71, "HSE06-D3(BJ)": 0.79, "rev-vdW-DF2": 0.64, "RPBE": 0.6, "ωB97M-V on a cluster": 0.96}, "agreement": "The slab's 3 methods with dispersion span 0.15 eV, or 21% of r²SCAN+rVV10's value.", "zero_point_term_to_add_eV": {"r²SCAN+rVV10": -0.07}}, {"quantity": "largest rise", "definition": "Each method's own largest rise from one state to a later one, between the reactants and the products, among the states that it calculated. In r²SCAN+rVV10 it's from the adsorbed complex to saddle 2.", "eV": {"r²SCAN+rVV10": 0.56, "HSE06-D3(BJ)": 0.72, "rev-vdW-DF2": 0.68, "RPBE": 0.82, "ωB97M-V on a cluster": 0.6}, "agreement": "The slab's 3 methods with dispersion span 0.16 eV, or 29% of r²SCAN+rVV10's value.", "zero_point_term_to_add_eV": {"r²SCAN+rVV10": -0.14}}, {"quantity": "adsorption energy", "definition": "The energy of the adsorbed complex less that of the reactants apart. It's negative where the gas binds, before it reacts. Only places near the reacting sites were searched.", "eV": {"r²SCAN+rVV10": -0.35, "HSE06-D3(BJ)": -0.26, "rev-vdW-DF2": -0.28, "RPBE": 0.39, "ωB97M-V on a cluster": -0.26}, "agreement": "The slab's 3 methods with dispersion agree on the sign, and span 0.09 eV, or 26% of r²SCAN+rVV10's value. RPBE, without dispersion, has the opposite sign to r²SCAN+rVV10.", "zero_point_term_to_add_eV": {"r²SCAN+rVV10": 0.07}}, {"quantity": "reaction energy", "definition": "The energy of the path's end less that of the reactants apart. It's negative where the step releases energy. The product is the minimum in which this path ends, and may not be the lowest.", "eV": {"r²SCAN+rVV10": -0.5, "HSE06-D3(BJ)": -0.33, "rev-vdW-DF2": -0.24, "RPBE": 0.22, "ωB97M-V on a cluster": -0.62}, "agreement": "The slab's 3 methods with dispersion agree on the sign, and span 0.26 eV, or 52% of r²SCAN+rVV10's value. RPBE, without dispersion, has the opposite sign to r²SCAN+rVV10.", "zero_point_term_to_add_eV": {"r²SCAN+rVV10": 0.0}}, {"quantity": "reaction energy to the lowest product found", "definition": "The same equation's energy, to the lowest product found, which was built from another form of it by exchanging the places of unlike groups on one or two atoms, and relaxed by DFT. No path to that product was calculated. This case's series take this value. Its route or site: directly. In it Ge42 is bonded to H84, Ge37, Ge34 and Ge50; Ge49 is bonded to O83, Br81, Br73 and Ge41; O83 is bonded to H85 and Ge49; H84 is bonded to Ge42. The lowest product also has Ge52–Br81 parted, which its energy includes.", "eV": {"r²SCAN+rVV10": -0.62, "HSE06-D3(BJ)": -0.45, "rev-vdW-DF2": -0.31, "RPBE": 0.15}, "agreement": "The slab's 3 methods with dispersion agree on the sign, and span 0.31 eV, or 50% of r²SCAN+rVV10's value. RPBE, without dispersion, has the opposite sign to r²SCAN+rVV10."}], "notes": ["Where two minima follow each other on the path, the saddle between them wasn't located. They can differ in conformation or in bonding."], "states": {"about": "All of these are r²SCAN+rVV10's, unless a key names another method. An atom's number is its place in the cell, and a bonded neighbour is any atom within about 1.3 times the sum of the covalent radii, which at a saddle can be a mere contact. Energies count from the surface before the step, with any arriving gas far away. An imaginary wavenumber is from DFT's curvature along a direction that the optimiser's model gave, so its size is roughly a lower limit. Stiff vibrations are the harmonic ones above 1300 cm⁻¹, of the atoms around the reacting bonds alone. A slab's gap and edges are those of the whole thin slab at its k-points, surface states and underside included, so they aren't the material's own. Those points omit Γ, so they can overstate even the slab's gap, and serve only to compare states. Where a molecule has no bound empty level, its LUMO is a state of its box. The dipole is the whole cell's, and is positive where its positive end is on top. Bader's charges are left out where their basins were doubtful, and on a slab with covalent bonds between like atoms, where their signs can mislead. Hirshfeld's are on another scale, and are usually several times smaller. ", "in_order": [{"state": "the surface before the step", "is": "a minimum", "lengths_Å": {"Ge49–Ge42": 2.41}, "bonded_neighbours_Å": {"Ge42": "Ge49 2.41, Ge37 2.43, Ge34 2.43, Ge50 2.43", "Ge49": "Br73 2.29, Br81 2.39, Ge42 2.41, Ge41 2.43"}, "hirshfeld_charges_e": {"Ge42": -0.02, "Ge49": 0.14}, "gap_eV": {"r²SCAN+rVV10": 1.06, "HSE06-D3(BJ)": 1.41}, "band_edges_from_the_vacuum_eV": {"r²SCAN+rVV10": {"highest_filled": -5.96, "lowest_empty": -4.9}, "HSE06-D3(BJ)": {"highest_filled": -6.2, "lowest_empty": -4.79}}, "dipole_e_Å": -0.89}, {"state": "the arriving gas", "is": "a molecule of H₂O", "lengths_Å": {"O83–H84": 0.96}, "stiff_vibrations_per_cm": [1629, 3778, 3882], "bonded_neighbours_Å": {"O83": "H84 0.96, H85 0.96", "H84": "O83 0.96"}, "hirshfeld_charges_e": {"O83": -0.31, "H84": 0.15}, "homo_lumo_gap_eV": {"r²SCAN+rVV10": 7.19, "HSE06-D3(BJ)": 7.95}}, {"state": "the adsorbed complex", "is": "a minimum off the path, the lowest that was found with the gas whole, which may lie at another site", "energy_eV": -0.35, "lengths_Å": {"O83–H84": 0.97, "O83–Ge46": 2.81, "H85–Br73": 2.45}, "stiff_vibrations_per_cm": [1589, 3621, 3698], "bonded_neighbours_Å": {"Ge46": "Ge54 2.45, Ge53 2.46, Ge38 2.47, Ge33 2.49", "Br73": "Ge49 2.30", "O83": "H84 0.97, H85 0.97", "H84": "O83 0.97", "H85": "O83 0.97"}, "hirshfeld_charges_e": {"Ge46": 0.02, "Br73": -0.04, "O83": -0.26, "H84": 0.1, "H85": 0.1}, "gap_eV": {"r²SCAN+rVV10": 1.07, "HSE06-D3(BJ)": 1.42}, "dipole_e_Å": -0.8}, {"state": "the path's start", "is": "a minimum", "energy_eV": -0.3, "lengths_Å": {"Ge49–O83": 3.26, "Ge42–H84": 3.07, "O83–H84": 0.97, "Ge49–Ge42": 2.56}, "other_bonds_since_the_reactants": "Ge49–Br82 formed, and Ge52–Br81 parted"}, {"state": "saddle 1", "is": "a saddle", "energy_eV": 0.03, "lengths_Å": {"Ge49–O83": 2.03, "Ge42–H84": 2.9, "O83–H84": 1.0, "Ge49–Ge42": 3.1}, "angles_deg": {"H84–O83–Ge49": 109, "Ge42–Ge49–O83": 65, "O83–H84–Ge42": 81, "Ge49–Ge42–H84": 50}, "stiff_vibrations_per_cm": [1565, 2884, 3092], "bonded_neighbours_Å": {"Ge42": "Ge50 2.45, Ge37 2.46, Ge34 2.48", "Ge49": "O83 2.03, Br81 2.38, Br73 2.40, Ge41 2.62", "O83": "H84 1.00, H85 1.01, Ge49 2.03", "H84": "O83 1.00"}, "hirshfeld_charges_e": {"Ge42": -0.06, "Ge49": 0.27, "O83": -0.18, "H84": 0.1}, "gap_eV": {"r²SCAN+rVV10": 0.6, "HSE06-D3(BJ)": 0.9}, "dipole_e_Å": -0.77, "other_bonds_since_the_reactants": "Ge52–Br81 parted"}, {"state": "intermediate 1", "is": "a minimum", "energy_eV": -0.16, "lengths_Å": {"Ge49–O83": 2.02, "Ge42–H84": 3.09, "O83–H84": 0.99, "Ge49–Ge42": 3.83}, "other_bonds_since_the_reactants": "Ge49–Br82 formed, and Ge52–Br81 parted"}, {"state": "intermediate 2", "is": "a minimum", "energy_eV": 0.1, "lengths_Å": {"Ge49–O83": 1.96, "Ge42–H84": 2.0, "O83–H84": 1.03, "Ge49–Ge42": 4.09}, "other_bonds_since_the_reactants": "Ge52–Br81 parted"}, {"state": "saddle 2", "is": "a saddle", "energy_eV": 0.21, "lengths_Å": {"Ge49–O83": 1.85, "Ge42–H84": 1.72, "O83–H84": 1.26, "Ge49–Ge42": 4.06}, "angles_deg": {"H84–O83–Ge49": 104, "Ge42–Ge49–O83": 42, "O83–H84–Ge42": 163, "Ge49–Ge42–H84": 18}, "imaginary_wavenumber_per_cm": 755, "stiff_vibrations_per_cm": [3553], "bonded_neighbours_Å": {"Ge42": "H84 1.72, Ge50 2.41, Ge37 2.41, Ge34 2.42", "Ge49": "O83 1.85, Br73 2.32, Br81 2.33, Ge41 2.55", "O83": "H85 0.98, Ge49 1.85", "H84": "Ge42 1.72"}, "hirshfeld_charges_e": {"Ge42": -0.05, "Ge49": 0.28, "O83": -0.2, "H84": 0.01}, "gap_eV": {"r²SCAN+rVV10": 1.04, "HSE06-D3(BJ)": 1.43}, "dipole_e_Å": -0.81, "other_bonds_since_the_reactants": "Ge52–Br81 parted"}, {"state": "the path's end", "is": "a minimum", "energy_eV": -0.5, "lengths_Å": {"Ge49–O83": 1.79, "Ge42–H84": 1.53, "O83–H84": 2.42, "Ge49–Ge42": 3.83}, "stiff_vibrations_per_cm": [2071, 3583], "bonded_neighbours_Å": {"Ge42": "H84 1.53, Ge37 2.41, Ge50 2.41, Ge34 2.42", "Ge49": "O83 1.79, Br81 2.34, Br73 2.34, Ge41 2.53", "O83": "H85 0.97, Ge49 1.79", "H84": "Ge42 1.53"}, "hirshfeld_charges_e": {"Ge42": 0.05, "Ge49": 0.29, "O83": -0.28, "H84": -0.08}, "gap_eV": {"r²SCAN+rVV10": 1.31, "HSE06-D3(BJ)": 1.7}, "dipole_e_Å": -0.88, "other_bonds_since_the_reactants": "Ge52–Br81 parted"}]}, "structures": {"about": "Positions in Å of the reacting groups and the atoms that hold them, with the vacuum along +z. The minima and saddles are r²SCAN+rVV10's. The slab is periodic in its plane, so two bonded atoms may be printed a cell apart.", "the path's start": "Ge34 5.67 8.50 12.69; Ge37 8.32 5.70 12.58; Ge41 4.35 4.16 14.10; Ge42 6.98 7.10 14.24; Ge49 5.42 5.73 15.74; Ge50 9.04 7.94 15.30; Br73 3.02 5.83 16.37; Br81 5.85 6.47 18.00; Br82 7.19 3.97 16.72; O83 6.03 8.93 15.92; H84 6.74 9.08 16.57; H85 5.24 8.82 16.49", "saddle 1": "Ge34 5.71 8.41 12.70; Ge37 8.40 5.71 12.44; Ge41 4.25 4.16 14.21; Ge42 6.89 6.72 14.09; Ge49 4.94 5.66 16.24; Ge50 8.78 7.92 15.08; Br73 2.58 5.70 16.67; Br81 5.43 5.69 18.57; Br82 7.19 3.75 16.85; O83 5.16 7.67 16.23; H84 6.06 7.90 16.60; H85 4.48 8.12 16.84", "saddle 2": "Ge34 5.71 8.49 12.59; Ge37 8.45 5.64 12.41; Ge41 4.20 4.09 14.26; Ge42 6.99 6.89 13.87; Ge49 4.46 5.18 16.55; Ge50 8.77 7.99 15.07; Br73 2.18 5.48 16.82; Br81 5.01 5.09 18.81; Br82 7.29 4.20 16.72; O83 5.10 6.87 16.13; H84 5.92 6.67 15.20; H85 5.57 7.34 16.85", "the path's end": "Ge34 5.62 8.47 12.61; Ge37 8.51 5.69 12.33; Ge41 4.23 4.15 14.27; Ge42 7.08 6.96 13.80; Ge49 4.52 5.62 16.30; Ge50 8.79 7.94 15.20; Br73 2.23 5.49 16.76; Br81 5.18 5.71 18.55; Br82 7.16 4.01 16.75; O83 4.94 7.25 15.71; H84 6.35 5.76 14.41; H85 4.92 7.88 16.45"}, "notes_on_the_results": {"doubts": ["The layer is crowded, with a Br of the reacting atom 3.09 Å from another atom's, and the energies include that strain or its relief.", "By the path's start, Ge52–Br81 parted too. The equation doesn't show that, and the energies include it.", "Before the step Br81 bridges the reacting atom and another, which the site's formula doesn't show.", "By the path's start Br73, Br76, Br81 and Br82 have already moved by over 1 Å, with Ge49–Br82 formed, and Ge52–Br81 parted. No saddle was located for that, and one may lie higher."]}, "run_times": ["search for the lowest product with the learned potential PET-MAD and D3(BJ), 2 runs (82 to 85 atoms): 134 to 230 s each on 16 vCPUs (Intel Xeon).", "relaxations with the learned potential PET-MAD and D3(BJ) (82 atoms): 198 s on 8 vCPUs (AMD EPYC).", "search for the step's paths with the learned potential PET-MAD and D3(BJ) (85 atoms): 4,133 s on 16 vCPUs (AMD EPYC).", "starts for a second search with the learned potential PET-MAD and D3(BJ) (85 atoms): 311 s on 8 vCPUs (AMD EPYC).", "searches for saddles and their ends with a learned potential, and not DFT (85 atoms): 121 s on one shared H100.", "single points on a second search's paths with the learned potential PET-MAD and D3(BJ) (85 atoms): 116 s on 4 vCPUs (AMD EPYC).", "first guesses at the step's saddles with the learned potential PET-MAD and D3(BJ) (85 atoms): 259 s on 16 vCPUs (Intel Xeon).", "relaxations with a learned potential, and not DFT (85 atoms): 27 s on one shared H100.", "checks of the proposed structures with the learned potential PET-MAD and D3(BJ) (85 atoms): 18 s on 8 vCPUs (Intel Xeon).", "single points of a molecule or a capped cluster in HSE06-D3(BJ), ωB97M-V, r²SCAN+rVV10, in a triple-zeta basis, in PySCF, 5 runs (32 to 35 atoms): 735 to 1,220 s each on 32 vCPUs (AMD EPYC, Intel Xeon).", "single points of a molecule or a capped cluster in HSE06-D3(BJ), ωB97M-V, r²SCAN+rVV10, in a triple-zeta basis, in PySCF (3 atoms): 12 s on 8 vCPUs (AMD EPYC)."]}